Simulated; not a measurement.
{"formula": "C8H8Cl2N4Pd", "space_group": "P-1", "property": "band gap", "method": {"name": "HSE06, without phonons or spin–orbit coupling, but for the values that name the coupling", "program": "dft", "known_error": ""}, "notes": ["If this gap lies between the filled and the empty d levels of Pd, excitations within that shell can absorb light far below it.", "Coordinates of k are in the reciprocal axes of the conventional cell."], "structure": {"cell": {"a": 7.991, "b": 8.414, "c": 9.478, "alpha": 83.86, "beta": 65.37, "gamma": 62.99}, "sites": [["Pd", "1a", 0, 0, 0], ["Pd", "1g", 0, 0.5, 0.5], ["C", "2i", 0.1626, 0.1263, 0.3859], ["C", "2i", 0.1978, 0.6204, 0.0421], ["C", "2i", 0.2094, 0.5042, 0.7865], ["C", "2i", 0.2547, 0.9409, 0.3859], ["C", "2i", 0.2765, 0.4367, 0.0119], ["C", "2i", 0.2867, 0.9909, 0.6123], ["C", "2i", 0.2814, 0.3763, 0.8801], ["C", "2i", 0.3184, 0.8703, 0.5028], ["N", "2i", 0.1259, 0.7344, 0.9485], ["N", "2i", 0.1354, 0.232, 0.4968], ["N", "2i", 0.1318, 0.6794, 0.8204], ["N", "2i", 0.1967, 0.1678, 0.6098], ["H", "2i", 0.106, 0.1914, 0.2988], ["H", "2i", 0.1896, 0.6787, 0.1424], ["H", "2i", 0.2116, 0.467, 0.6793], ["H", "2i", 0.273, 0.8581, 0.2954], ["H", "2i", 0.3329, 0.3469, 0.0902], ["H", "2i", 0.3358, 0.9457, 0.7065], ["H", "2i", 0.3364, 0.2351, 0.8514], ["H", "2i", 0.3905, 0.7275, 0.5112], ["Cl", "2i", 0.3046, 0.9631, 0.0003], ["Cl", "2i", 0.3235, 0.4886, 0.3625]], "relaxed_in": "r²SCAN+rVV10", "starting_structure": "a measured one from the Crystallography Open Database"}, "values": {"band_gap_eV": 3.65, "gap_type": "indirect, but nearly direct", "valence_top_at": "Γ", "conduction_bottom_at": "zone-boundary point k = (0, 0, 0.5)", "least_direct_gap_eV": 3.67, "least_direct_gap_at": "zone-boundary point k = (0, 0, 0.5)", "band_gap_with_spin_orbit_eV": 3.61}, "ground_state": {"method": "r²SCAN+rVV10", "program": "dft", "energy_above_hull_meV_per_atom": 332, "band_gap_eV": 2.42, "magnetic_order": "none"}, "notes_on_the_results": {"notes": ["The gap with spin–orbit coupling is HSE06's, less the 0.04 eV that the coupling takes from the gap in r²SCAN on this structure."]}, "run_times": {"this_property": ["HSE06 single point with band energies (46 atoms, 3×3×3 k-mesh, bands at 7 k-points): 31 s on 32 vCPUs (AMD EPYC).", "r²SCAN single point, 2 runs (46 atoms): 7 s (3×3×3 k-mesh) and 14 s (80 k-points) on 16 vCPUs (AMD EPYC).", "r²SCAN single point with band energies, 2 runs (46 atoms, 3×3×3 k-mesh): 15 s (bands at 37 k-points) and 17 s (bands at 92 k-points) on 16 vCPUs (AMD EPYC).", "r²SCAN+SOC single point with band energies (46 atoms, 3×3×3 k-mesh, with a search for the band edges over many further k-points): 24 s on 16 vCPUs (AMD EPYC).", "Together these used 37 vCPU-minutes.", "Of these, the runs added for a study of the band edges with spin–orbit coupling (methods run: r²SCAN, r²SCAN+SOC) used 21 vCPU-minutes.", "A calculation may also rest on runs that weren't added for it."]}}